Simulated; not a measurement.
{"formula": "GeTe", "space_group": "R3m", "property": "relaxed structure and ground state", "method": {"name": "AM05", "program": "VASP 6.6.1", "in_general": "The crystal is relaxed with density functional theory in VASP, a plane-wave PAW code, using AM05, a GGA functional, with spin. DFT starts from a learned potential's guess (PET-MAD or PET-OMat) where that lies near the starting structure, and from the starting structure too where the guess goes far. A few collinear magnetic orders are tried wherever a moment survives, and the relaxation keeps the starting symmetry unless such an order lowers it. All this is at 0 K, for perfectly ordered crystals, without zero-point energy, spin–orbit coupling, a Hubbard U or long-range dispersion forces. VASP gives the energies, forces and stresses, and our own optimiser moves the atoms and the cell, with the stress corrected for the finite cutoff.", "caveats": ["Spin–orbit coupling, which is left out, may narrow or close this gap. In our tests on 257 tellurides, pooled over methods from PBE and r²SCAN to hybrids and G₀W₀, it took 0.2 eV off the gap in the median, and up to 0.6."]}, "values": {"volume_Å3_per_atom": 26.37, "density_g_per_cm3": 6.3, "formation_energy_eV_per_atom": -0.082, "band_gap_eV": 0.41, "least_direct_gap_eV": 0.56, "magnetic_order": "none"}, "structure": {"cell": {"a": 4.164, "c": 10.539}, "sites": [["Ge", "3a", 0, 0, 0], ["Te", "3a", 0, 0, 0.4737]], "relaxed_in": "AM05", "starting_structure": "a calculated one from the Materials Project", "before_relaxation": {"space_group": "R3m", "cell": {"a": 4.189, "c": 11.037}, "sites": [["Ge", "3a", 0, 0, 0], ["Te", "3a", 0, 0, 0.4634]]}}, "notes_on_the_results": {"notes": ["Relaxed GeTe: space group R3m, 2 atoms in the primitive cell, 26.37 Å³ per atom, 6.30 g/cm³", "Neighbours: Ge has 6 Te (3 at 2.82 and 3 at 3.15 Å). Te has 6 Ge (3 at 2.82 and 3 at 3.15 Å).", "Formation energy: −0.082 eV per atom, from Ge (space group Fd-3m) and trigonal Te (space group P3_121).", "Magnetism: no moments survive from a start with parallel spins.", "Band gap (AM05): 0.41 eV, indirect, from a point near k = (0.18, 0, 0.72) to a point near k = (0.49, 0.01, 0.5). The least direct gap is 0.56 eV, at the zone-boundary point k = (0.5, 0, 0.5). Spin–orbit coupling, which is left out, may narrow or close this gap. In our tests on 257 tellurides, pooled over methods from PBE and r²SCAN to hybrids and G₀W₀, it took 0.2 eV off the gap in the median, and up to 0.6. Here k is in the reciprocal axes of the conventional cell."]}, "run_times": {"this_calculation": ["VASP, AM05 single point (2 atoms, 108 k-points, spin-polarised, light settings): 12 s on 16 vCPUs (AMD EPYC).", "The learned potential PET-OMat, finite-difference Hessian to precondition DFT's relaxation, 2 runs (2 atoms): 8 to 9 s each on 4 vCPUs.", "VASP, AM05 relaxation, 2 runs (2 atoms): 32 s (7×7×7 k-mesh, 4 steps) and 42 s (108 k-points, 5 steps) on 16 vCPUs (AMD EPYC).", "VASP, AM05 single point with band energies (2 atoms, 7×7×7 k-mesh, bands at 359 k-points): 36 s on 16 vCPUs (AMD EPYC).", "Together these used 34 vCPU-minutes."]}}